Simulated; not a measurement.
{"formula": "K2Ag2GeSe4", "space_group": "Fddd", "property": "effective masses", "method": {"name": "r²SCAN+rVV10 without spin–orbit coupling or phonons, as the bare bands' conductivity masses, averaged over each edge's carriers at 300 K", "program": "The DFT code and BoltzTraP2 26.3.1", "known_error": "In our tests against HSE06 with spin–orbit coupling, r²SCAN's mean masses were 8% off for the electrons of 12 semiconductors and 13% off for the holes of nine, which were mostly too light."}, "notes": ["A carrier's mass is the harmonic mean over directions.", "The distance to the next band is the least at one k-point, among the states within 0.1 eV of the edge.", "Coordinates of k are in the reciprocal axes of the conventional cell.", "The remaining notes are on the crystal's structure and ground state.", "r²SCAN+rVV10 puts Cu's and Ag's filled d levels too high, so such a compound's gap is typically 0.6 to 1.1 eV too narrow, and can close."], "structure": {"origin_choice": 2, "cell": {"a": 6.613, "b": 13.646, "c": 21.678}, "sites": [["K", "16g", 0.125, 0.125, 0.3111], ["Ag", "16g", 0.125, 0.125, 0.552], ["Ge", "8a", 0.125, 0.125, 0.125], ["Se", "32h", 0.07, 0.267, 0.4371]], "relaxed_in": "r²SCAN+rVV10", "starting_structure": "a calculated one from the Materials Project"}, "values": {"electron_mass_mₑ": 0.24, "electron_masses_by_direction_mₑ": {"along c": 0.19, "along b": 0.23, "along a": 0.32}, "electron_density_of_states_mass_mₑ": 0.23, "effective_density_of_conduction_states_at_300_K_per_cm3": 2.8e+18, "conduction_bottom_at": "Γ", "distance_to_the_next_conduction_band_eV": 0.8, "hole_mass_mₑ": 0.97, "hole_masses_by_direction_mₑ": {"along c": 0.49, "along b": 1.4, "along a": 2.7}, "hole_density_of_states_mass_mₑ": 2.0, "effective_density_of_valence_states_at_300_K_per_cm3": 7.3e+19, "valence_top_at": "near k = (0.28, 1, 1)", "distance_to_the_next_valence_band_eV": 0.14}, "ground_state": {"method": "r²SCAN+rVV10", "program": "dft", "energy_above_hull_meV_per_atom": 0, "magnetic_order": "none"}, "run_times": {"this_property": ["r²SCAN+rVV10 single point with band energies, 6 runs (18 atoms, 24 k-points): from 13 s (bands at 41 k-points) to 54 s (bands at 320 k-points) on 16 vCPUs (AMD EPYC), summing to 3.2 min.", "BoltzTraP2, band interpolation and Boltzmann transport (18 atoms, 5 bands, 510 irreducible k-points): 20 s on 4 vCPUs (AMD EPYC).", "Together these used 53 vCPU-minutes."]}}